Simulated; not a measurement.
{"material": "amorphous SiO₂/largely crystalline HfO₂ with an oxide layer of 50% B and 50% Sc", "family": "dipole layers between amorphous silica and largely crystalline hafnia", "design": {"dopant": "B", "codopant": "Sc", "share": 50}, "added_cations_1e14_per_cm2": {"B": 3.63, "Sc": 3.63}, "method": "Learned potentials made this structure. NEP89 quenched the two films, and PET-MAD relaxed them, and then, with every mass set to 25 u, melted the middle of the stack at 5000 K, held it at 3200 K for 4.5 ps, cooled it to 1400 K in 9 ps and then to 100 K, and relaxed it. r²SCAN at 500 eV (PAW, Γ point, dipole correction) then relaxed it for up to 12 steps, towards 0.12 eV/Å. Atoms tagged 0 stayed where the potentials put them, and those tagged 2 moved as one body. The undoped stacks' and crystalline oxides' values were calculated beforehand in the DFT code, with the same PAW files. A threshold shift is the vacuum step of a blank, which is the same stack with a layer of HfO₂, less this stack's.", "check_against_measurements": "This method missed its check: for six elements, differences between mean shifts were 0.32 V off, where 0.25 was allowed and predicting no change gives 0.44. That supports a large change's direction, and not its size. The other quantities are unchecked. No measured shift was compared for B. Measured with Sc alone, in other stacks: −0.05 V for a whole film of its oxide, with fixed charge taken out (Adachi et al., ECS Transactions 11(4), 157, 2007).", "limits": "There is no silicon channel, gate metal or fixed charge, and the layer was put at the interface by hand. The potentials have no explicit long-range electrostatics. PET-MAD's energies favour large dipoles more than r²SCAN's do, so it probably exaggerates differences between layers. The slab's free faces can set its gap. The melt's height is fixed by an assumed volume for each oxide, which the added thickness mostly repeats.", "note": "This is one small glass. Its step scatters from glass to glass by 0.6 to 1.2 V, depending on the layer, so only the mean of many is a prediction. A state's shares are as the DFT code divides it among the atoms, and another division would give other shares.", "zero_of_the_shifts": "The blank only adds HfO₂ to HfO₂, which should shift nothing, yet its vacuum step lies 0.26 ± 0.05 V from that of the stack with no layer, for an unknown cause. So the zero of these shifts is unsure by about that much, and those from the blank were mostly more negative than the measured ones. This layer's mean shift is negative from the blank and positive from the stack with no layer, so the calculation doesn't show which way it moves a threshold.", "threshold_shift_of_all_cells_V": {"mean": -0.208, "standard_error": 0.075, "cells": 126, "mean_from_the_stack_with_no_layer": 0.061}, "r2SCAN": {"vacuum_step_hafnia_less_silica_eV": -0.363, "slab_gap_eV": 3.832, "highest_filled_state_shares": {"Si": 0.0, "O": 0.95, "Hf": 0.04, "Sc": 0.0, "B": 0.0}, "lowest_empty_state_shares": {"Si": 0.02, "O": 0.2, "Hf": 0.0, "Sc": 0.77, "B": 0.01}, "threshold_shift_V": -1.432, "largest_force_left_eV_per_angstrom": 0.946, "dopants": {"B": {"effective_coordination_number": 2.96, "oxygen_bond_angstrom": 1.37, "share_of_its_oxygens_on_Si": 0.25, "share_of_its_oxygens_on_Hf": 0.67}, "Sc": {"effective_coordination_number": 5.33, "oxygen_bond_angstrom": 2.125, "share_of_its_oxygens_on_Si": 0.17, "share_of_its_oxygens_on_Hf": 0.87}}, "Si_O_Si_bridges": 43, "oxygens_on_one_Si": 10, "O_O_bonds": 0}, "structure_from_the_learned_potentials": {"cell_angstrom": [10.5, 10.5, 29.0], "elements": "Si O O Si O O Si O O O O O O O O O O O Si Si O Si O O O O Si Si O O Si O O Si Si O Si O Si Si O O O O Si Si O O O O O O O Si Si O O O Si Si Si O O Si O O O Si O O O Si O O O O Hf O O O O Hf O O O O Hf O O O O O O Hf O Hf O O Hf O O O O Hf Hf Hf Hf Hf O Hf Hf Hf Hf O Hf Hf Hf O Hf O O O O Hf O Hf O O O O O O O O O O Hf O O Hf O Hf O O Sc B O O O B O B O O O Sc O O Sc B O Sc O O", "tags": "00100110100011011001000010011011101100100111100001101101110010010111010111121121111211222212122221221222112121112122112211122111221212221122211211111111111111111111", "positions_angstrom": [[9.808, 4.388, 6.206], [6.827, 3.411, 8.0], [9.528, 5.764, 12.034], [0.954, 9.727, 6.653], [6.502, 7.398, 5.657], [4.947, 7.099, 10.079], [2.896, 4.424, 9.222], [2.878, 5.903, 8.562], [8.6, 7.282, 9.979], [0.759, 0.532, 5.667], [5.803, 4.938, 6.209], [9.678, 7.114, 7.661], [4.668, 5.582, 12.189], [2.687, 1.878, 11.995], [9.866, 4.404, 7.82], [2.831, 8.246, 9.342], [6.048, 3.604, 16.233], [4.779, 7.23, 7.494], [6.358, 0.833, 6.641], [9.196, 8.686, 14.665], [8.28, 4.0, 5.811], [10.03, 7.358, 6.098], [0.396, 3.266, 5.713], [7.738, 0.859, 7.54], [6.258, 5.006, 10.071], [0.888, 8.255, 5.972], [6.811, 3.658, 6.403], [9.895, 6.612, 10.75], [1.948, 9.83, 11.157], [4.859, 0.7, 7.357], [0.065, 4.053, 9.214], [2.654, 7.207, 11.78], [4.268, 0.149, 11.988], [3.263, 0.778, 7.792], [5.844, 3.675, 9.287], [2.702, 4.602, 10.838], [3.914, 7.117, 8.837], [10.159, 9.804, 7.675], [4.04, 1.414, 13.024], [6.037, 6.415, 6.852], [4.265, 3.652, 8.818], [7.835, 1.763, 11.791], [5.94, 2.564, 10.444], [1.578, 3.562, 8.879], [5.784, 6.157, 11.131], [0.844, 1.93, 6.518], [7.196, 6.24, 8.011], [6.655, 10.052, 5.66], [10.175, 5.834, 5.531], [10.202, 1.328, 12.369], [0.202, 5.495, 9.877], [2.39, 1.992, 7.081], [0.415, 7.872, 10.732], [3.016, 0.509, 10.989], [7.415, 8.677, 6.054], [9.368, 7.215, 14.107], [10.008, 3.031, 10.431], [3.229, 0.9, 9.436], [9.21, 0.554, 8.187], [8.287, 7.394, 8.429], [9.26, 1.654, 11.06], [6.299, 2.237, 5.796], [8.869, 8.301, 5.41], [1.967, 8.252, 10.741], [10.222, 1.77, 7.718], [7.09, 4.147, 12.567], [3.528, 1.363, 14.545], [3.079, 5.671, 12.074], [7.6, 8.695, 7.697], [9.154, 0.615, 9.811], [2.43, 9.941, 7.321], [6.57, 2.791, 11.952], [8.069, 2.645, 17.62], [10.191, 3.46, 16.332], [6.309, 1.239, 15.399], [6.305, 9.026, 23.579], [9.81, 4.101, 18.303], [6.274, 5.435, 19.947], [2.806, 9.029, 23.581], [2.928, 3.403, 16.203], [9.89, 0.095, 19.846], [10.004, 9.547, 17.889], [0.668, 0.736, 17.491], [4.551, 6.623, 21.576], [9.787, 5.437, 19.959], [9.743, 2.648, 19.635], [4.549, 2.626, 23.153], [9.803, 6.587, 23.537], [1.053, 9.348, 21.767], [2.803, 3.774, 23.59], [6.807, 6.674, 14.876], [6.3, 1.333, 23.523], [4.775, 5.48, 17.874], [2.803, 10.463, 22.047], [1.045, 1.378, 21.568], [6.305, 10.464, 22.05], [4.549, 1.373, 21.567], [0.851, 5.414, 17.882], [9.804, 10.467, 22.053], [9.805, 9.031, 23.585], [8.023, 10.213, 17.936], [4.554, 9.346, 21.761], [8.053, 1.377, 21.571], [4.555, 7.88, 23.157], [0.945, 1.426, 19.44], [4.677, 2.1, 16.165], [1.05, 2.625, 23.157], [7.763, 2.466, 15.641], [6.298, 3.774, 23.58], [4.622, 6.754, 19.399], [8.053, 6.653, 19.489], [7.982, 5.877, 13.413], [8.056, 7.88, 23.158], [8.063, 5.24, 18.034], [6.301, 5.214, 22.056], [2.802, 5.215, 22.063], [2.813, 4.628, 17.932], [9.139, 1.373, 14.599], [1.054, 7.882, 23.162], [9.801, 1.335, 23.528], [4.837, 0.614, 17.583], [2.788, 6.977, 18.164], [6.205, 0.11, 19.876], [9.803, 5.217, 22.064], [8.056, 6.626, 21.575], [6.105, 9.489, 17.961], [4.302, 3.048, 18.272], [7.621, 8.934, 15.0], [8.054, 4.1, 21.77], [8.057, 9.348, 21.765], [2.926, 5.334, 19.931], [2.803, 6.586, 23.534], [1.464, 3.044, 18.32], [2.799, 1.332, 23.518], [1.052, 4.101, 21.775], [6.306, 6.584, 23.528], [6.302, 4.095, 18.227], [9.576, 7.812, 18.907], [4.548, 4.097, 21.765], [8.051, 2.628, 23.157], [9.8, 3.776, 23.59], [4.682, 1.465, 19.486], [2.808, 0.715, 19.886], [1.049, 6.628, 21.58], [1.238, 3.461, 12.409], [2.764, 8.338, 18.436], [6.412, 2.657, 19.618], [6.912, 6.836, 11.993], [6.442, 7.857, 19.181], [9.637, 0.668, 13.555], [5.928, 8.286, 16.444], [6.765, 7.91, 15.405], [10.026, 8.95, 16.05], [5.362, 2.313, 12.952], [9.707, 9.819, 13.558], [1.325, 2.272, 16.22], [4.031, 8.763, 18.809], [8.808, 4.153, 14.594], [0.885, 6.782, 19.344], [10.036, 3.712, 14.965], [1.508, 8.824, 18.649], [8.054, 1.373, 19.405], [2.219, 4.923, 13.193], [0.599, 3.208, 14.268]]}, "structure_after_r2SCAN": {"cell_angstrom": [10.5, 10.5, 29.0], "elements": "Si O O Si O O Si O O O O O O O O O O O Si Si O Si O O O O Si Si O O Si O O Si Si O Si O Si Si O O O O Si Si O O O O O O O Si Si O O O Si Si Si O O Si O O O Si O O O Si O O O O Hf O O O O Hf O O O O Hf O O O O O O Hf O Hf O O Hf O O O O Hf Hf Hf Hf Hf O Hf Hf Hf Hf O Hf Hf Hf O Hf O O O O Hf O Hf O O O O O O O O O O Hf O O Hf O Hf O O Sc B O O O B O B O O O Sc O O Sc B O Sc O O", "tags": "00100110100011011001000010011011101100100111100001101101110010010111010111121121111211222212122221221222112121112122112211122111221212221122211211111111111111111111", "positions_angstrom": [[9.808, 4.388, 6.206], [6.827, 3.411, 8.0], [9.723, 5.692, 12.013], [0.954, 9.727, 6.653], [6.502, 7.398, 5.657], [4.97, 7.09, 10.065], [2.924, 4.451, 9.273], [2.878, 5.903, 8.562], [8.676, 7.242, 9.964], [0.759, 0.532, 5.667], [5.803, 4.938, 6.209], [9.678, 7.114, 7.661], [4.75, 5.741, 12.296], [2.697, 1.98, 11.899], [9.866, 4.404, 7.82], [2.861, 8.284, 9.271], [6.578, 3.638, 15.832], [4.779, 7.23, 7.494], [6.358, 0.833, 6.641], [9.384, 8.569, 14.636], [8.28, 4.0, 5.811], [10.03, 7.358, 6.098], [0.396, 3.266, 5.713], [7.738, 0.859, 7.54], [6.214, 4.986, 10.083], [0.888, 8.255, 5.972], [6.811, 3.658, 6.403], [9.976, 6.609, 10.707], [1.887, 9.945, 11.014], [4.859, 0.7, 7.357], [0.057, 3.982, 9.194], [2.875, 7.509, 11.736], [4.232, 0.192, 11.926], [3.263, 0.778, 7.792], [5.846, 3.648, 9.294], [2.816, 4.826, 10.876], [3.914, 7.117, 8.837], [10.159, 9.804, 7.675], [3.962, 1.485, 12.926], [6.037, 6.415, 6.852], [4.265, 3.652, 8.818], [7.873, 1.766, 11.872], [6.012, 2.526, 10.426], [1.61, 3.533, 9.013], [5.831, 6.175, 11.131], [0.844, 1.93, 6.518], [7.196, 6.24, 8.011], [6.655, 10.052, 5.66], [10.175, 5.834, 5.531], [10.25, 1.044, 12.165], [0.258, 5.42, 9.894], [2.39, 1.992, 7.081], [0.527, 7.816, 10.714], [2.975, 0.624, 10.95], [7.415, 8.677, 6.054], [9.404, 7.072, 14.111], [9.904, 3.011, 10.384], [3.264, 0.953, 9.401], [9.21, 0.554, 8.187], [8.287, 7.394, 8.429], [9.248, 1.595, 11.045], [6.299, 2.237, 5.796], [8.869, 8.301, 5.41], [2.029, 8.377, 10.674], [10.222, 1.77, 7.718], [7.092, 4.143, 12.526], [3.565, 1.339, 14.486], [3.187, 5.969, 12.102], [7.6, 8.695, 7.697], [9.072, 0.589, 9.784], [2.43, 9.941, 7.321], [6.579, 2.762, 11.959], [8.608, 2.812, 17.28], [10.746, 3.606, 15.926], [6.719, 1.231, 15.033], [6.896, 9.173, 23.12], [10.409, 4.253, 17.888], [6.859, 5.603, 19.488], [3.398, 9.176, 23.122], [3.446, 3.619, 15.732], [10.476, 0.251, 19.402], [10.598, 9.714, 17.512], [1.238, 0.897, 17.033], [5.143, 6.77, 21.118], [10.378, 5.592, 19.505], [10.334, 2.805, 19.222], [5.141, 2.772, 22.694], [10.395, 6.734, 23.079], [1.645, 9.495, 21.309], [3.395, 3.921, 23.131], [6.814, 6.677, 14.74], [6.892, 1.479, 23.065], [5.336, 5.577, 17.438], [3.395, 10.61, 21.588], [1.637, 1.524, 21.109], [6.897, 10.61, 21.592], [5.141, 1.52, 21.108], [1.42, 5.593, 17.438], [10.396, 10.614, 21.595], [10.396, 9.178, 23.126], [8.636, 10.493, 17.45], [5.146, 9.493, 21.303], [8.645, 1.523, 21.112], [5.147, 8.026, 22.698], [1.534, 1.604, 18.992], [5.126, 2.24, 15.804], [1.642, 2.772, 22.699], [8.214, 2.372, 15.373], [6.89, 3.921, 23.122], [5.2, 6.925, 18.91], [8.641, 6.794, 19.033], [8.004, 5.812, 13.398], [8.648, 8.026, 22.699], [8.639, 5.38, 17.589], [6.893, 5.361, 21.598], [3.394, 5.362, 21.604], [3.362, 4.804, 17.467], [9.634, 1.214, 14.488], [1.646, 8.028, 22.704], [10.393, 1.482, 23.069], [5.379, 0.714, 17.165], [3.384, 7.159, 17.708], [6.798, 0.214, 19.37], [10.395, 5.364, 21.605], [8.648, 6.772, 21.117], [6.732, 9.66, 17.431], [4.824, 3.129, 17.788], [7.892, 8.788, 15.344], [8.646, 4.246, 21.312], [8.649, 9.495, 21.306], [3.498, 5.494, 19.47], [3.395, 6.733, 23.075], [2.022, 3.218, 17.881], [3.391, 1.479, 23.06], [1.644, 4.248, 21.317], [6.898, 6.73, 23.069], [6.876, 4.229, 17.82], [10.153, 7.991, 18.529], [5.14, 4.243, 21.306], [8.643, 2.775, 22.699], [10.392, 3.923, 23.131], [5.248, 1.568, 19.039], [3.374, 0.876, 19.437], [1.641, 6.775, 21.121], [0.945, 4.302, 12.112], [3.341, 8.508, 18.048], [6.932, 2.803, 19.216], [7.063, 6.796, 11.906], [7.069, 8.001, 18.582], [9.818, 0.451, 13.381], [5.829, 8.348, 16.181], [6.783, 7.864, 15.364], [10.502, 8.908, 15.744], [5.299, 2.394, 12.922], [9.604, 9.61, 13.371], [1.885, 2.376, 15.714], [4.552, 8.93, 18.549], [9.1, 4.075, 14.33], [1.476, 6.945, 18.907], [10.386, 3.718, 14.619], [2.063, 8.981, 18.195], [8.635, 1.536, 18.99], [2.089, 5.453, 13.136], [0.826, 3.212, 13.783]]}, "run_times": ["melt and quench of 2 cells with the learned potential PET-MAD, 64 runs (164 atoms): 2,344 to 6,112 s each on 4 vCPUs (AMD EPYC, Intel Xeon).", "r²SCAN relaxation, 128 runs (164 atoms): 100 to 1,274 s each on 16 vCPUs (AMD EPYC, Intel Xeon).", "HSE06 single point, 4 runs (164 atoms): 484 to 896 s each on 16 vCPUs (AMD EPYC, Intel Xeon)."]}